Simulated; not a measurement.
{"formula": "Al2Se3", "space_group": "Cc", "property": "point defect", "of": {"defect": "Ti on Al's site", "site": ["Al", "4a", 0, 0.0657, 0]}, "method": {"name": "r²SCAN supercell at one k-point, searched from several starting structures in PBEsol, corrected for its size, and set against HSE06's band edges", "program": "VASP 6.6.1, with our DFT code for the band edges and the permittivity, and pydefect 0.10.1 for the correction", "known_error": "Twenty-nine levels of Ti to Cu, nearly all in tetrahedral semiconductors, were 0.2 eV from measured ones on average, but both in gaps of over 3.5 eV were 0.8 too high; formation energies were 0.5 eV off for Schottky and Frenkel pairs, nearly all in halides, and a like calculation of neutral oxygen vacancies was 0.8 eV off."}, "notes": ["Each charge's spin was chosen at a k-point that splits degenerate levels, and in PBEsol unless another came close there, so a higher one may be the true one. Only the nearest neighbours are listed, so longer bonds may be left out. HSE06 often makes so wide a gap too narrow, by a few tenths of an eV or, in the widest, by over 2 eV, so levels may lie further from one edge or both than is given, and one just inside the true gap may be missed. The edges' error also passes into the formation energies of charged states, and of those with a shallow or localised carrier.", "The remaining notes are on the crystal's structure and ground state.", "The gap in r²SCAN is typically 20 to 30% too narrow, by our tests."], "caution": "Some of these results are doubtful; see the notes after them.", "values": {"host_band_gap_eV": 2.89, "stable_charges": [1, 0, -1], "transition_levels": [{"charges": "+1/0", "above_valence_band_eV": 0.78, "below_conduction_band_eV": 2.11}, {"charges": "0/-1", "above_valence_band_eV": 2.17, "below_conduction_band_eV": 0.72}], "formation_energy_with_fermi_level_at_valence_band_top_eV": {"+1": -0.03, "0": 0.75, "-1": 2.92, "-2": 6.45, "-3": 9.38}, "formation_energy_with_fermi_level_in_mid_gap_eV": 0.75, "growth_for_these_energies": {"favours_the_defect": "most", "chemical_potentials_from_elements_at_0_K_eV": {"Ti": -1.51, "Al": -0.62}, "in_equilibrium_with": ["solid Ti₂Se₃ from OQMD"]}, "unpaired_electrons": {"+1": 0, "0": 1, "-1": 2}, "capture_of_a_carrier": {"charge_before": 1, "captures": "electron", "zero_phonon_line_eV": 2.11, "relaxation_energy_eV": 0.27, "mean_phonon_energy_meV": 36, "huang_rhys_factor": 7.5, "classical_barrier_to_nonradiative_capture_eV": 3.16, "emission_peak_if_radiative_eV": 1.84, "emission_width_at_300_K_eV": 0.3}}, "structure": {"cell": {"a": 11.824, "b": 6.78, "c": 7.392, "beta": 121.09}, "sites": [["Al", "4a", 0, 0.0657, 0], ["Al", "4a", 0.1589, 0.4035, 0.4879], ["Se", "4a", 0.0292, 0.4139, 0.1035], ["Se", "4a", 0.2021, 0.0889, 0.6288], ["Se", "4a", 0.3628, 0.4112, 0.1152]], "relaxed_in": "r²SCAN", "starting_structure": "a measured one from the Crystallography Open Database"}, "ground_state": {"method": "r²SCAN", "program": "our DFT code", "energy_above_hull_meV_per_atom": 0, "magnetic_order": "none"}, "notes_on_the_results": {"notes": ["Charges from +1 to −3 were calculated, in a supercell of 50 atoms whose images lie 10.2 Å apart. There, at one mean-value k-point, away from Γ, VASP relaxed 26 defect structures with PBEsol, and then, with r²SCAN, the best at each charge that the defect held. A relaxation stops, often at its first step in the second functional, once it is predicted to gain under 4 meV more in the first or 8 meV in the second, and that gain is counted. One that runs out of steps may have up to 50 meV left. The size correction (after Kumagai and Oba) uses a static permittivity of 7.2 to 10.3 by axis. Of two sites it is on the one that is lowest at a charge of +1, by 0.31 eV in PBEsol. Its other charges were started only there, and on another site its levels may differ.", "Aligned by the mean electrostatic potential, HSE06's valence-band top lies 0.35 eV below r²SCAN's, and its conduction-band bottom 0.03 eV above r²SCAN's, whose gap is 2.51 eV with the supercell's settings. Unless it is said below, a deep level stays put while those edges move, so its depth changes by that edge's shift.", "At a charge of +1, it has 5 Se at 2.34 to 2.76 Å, where Al had 4 Se at 2.32 to 2.45 Å, and lies 0.5 Å off the site. At a charge of 0, with one unpaired electron and 88% of the atoms' spin on one Ti, it has 5 Se at 2.40 to 2.79 Å, where Al had 4 Se at 2.32 to 2.45 Å, and lies 0.6 Å off the site. At a charge of −1, with two unpaired electrons and 93% of the atoms' spin on one Ti, it has 5 Se at 2.52 to 2.93 Å, where Al had 4 Se at 2.32 to 2.45 Å, and lies 0.5 Å off the site.", "At a charge of +1 the defect can capture an electron from the conduction-band bottom, which frees 2.11 eV. The atoms then move, by 2.0 amu^½ Å in mass-weighted distance, and give 0.27 eV to phonons, so the emission peaks at 1.84 eV. Of that relaxation, 0.11 eV is the correction for the cell's size, mostly for the ions' polarisation beyond it. The motion and its forces are only those within the cell. By the forces that set off that motion, the phonons' mean energy is 36 meV, and so the Huang–Rhys factor is 7.5. That makes the band 0.23 eV wide at half its height in the cold, and 0.30 eV at 300 K. The two states' parabolas cross 3.2 eV up, which is the classical barrier to capture without light. Any error in HSE06's gap passes into these energies. Stiff modes rule the phonons' mean energy, so the Huang–Rhys factor is a lower bound. This isn't the light of a transition within Ti's own d or f shells, which wasn't calculated. In our tests in GaN, this method's emission peaks were 0.15 to 0.9 eV too low.", "At a charge of −1 and −2 at least one starting structure didn't settle, or rearranged the whole cell, and is left out. Where Ti has a partly filled d or f shell, its levels are less sure, since r²SCAN misplaces such a shell.", "With the Fermi level less than 0.03 eV above the valence-band top its energy is below zero, so it would form until it had pushed the Fermi level back."]}, "run_times": {"this_property": ["Our DFT code, r²SCAN single point (10 atoms, 36 k-points): 8 s on 4 vCPUs (AMD EPYC).", "Our DFT code, HSE06 single point with band energies (10 atoms, 36 k-points, bands at 5 k-points): 94 s on 16 vCPUs (AMD EPYC).", "Our DFT code, r²SCAN single point with band energies (10 atoms, 75 k-points, bands at 4 k-points): 13 s on 4 vCPUs (AMD EPYC).", "Our DFT code, r²SCAN DFPT Γ-point phonons, permittivity and Born charges with their ground state (10 atoms, 60 k-points, further k-points of its own for the field's response): 46 s on 16 vCPUs (AMD EPYC).", "pydefect, finite-size charge corrections, 29 runs: 2 to 3 s each on 4 vCPUs (AMD EPYC), summing to 71 s.", "Its runs, timed or not, include those on the perfect crystal, and any on an element, but not those behind its hull of competing phases."]}}